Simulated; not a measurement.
{"formula": "Ca2SiO4", "space_group": "Pnma", "property": "Seebeck coefficient against doping and temperature", "of": {"carriers": "holes"}, "method": {"name": "Boltzmann equation at a constant relaxation time, on r²SCAN's bands with spin–orbit coupling", "program": "The DFT code and BoltzTraP2 26.3.1", "known_error": "In our only tests with gaps over 1 eV in r²SCAN, on three oxides and TiCoSb, whose gaps reach 2.2 eV, it fell short of all 14 measured coefficients, typically by a third. Our checks add no k-points between the lines that a note describes, so a value can occasionally be off by several times what they show, above all where many bands cross near an edge, as in a supercell."}, "notes": ["Each mass is that of one parabolic band with as many holes and the same conductivity or Seebeck coefficient.", "The values without an axis are for grains of all orientations side by side.", "While one sign of carrier conducts, the coefficient depends on how the relaxation time changes with energy, and not on its length. The second set of values has scattering in proportion to the density of states, which in doped crystals missed measurements by more, nearly always falling short, and sometimes had the wrong sign.", "Doping only moves the Fermi level in the static crystal's bands, which is crude at 10²¹ per cm³. Phonon drag and polarons are left out, and whether the crystal can be so doped or so heated isn't calculated.", "The remaining notes are on the crystal's structure and ground state.", "The gap in r²SCAN is typically 20 to 30% too narrow, by our tests."], "caution": "Some of these results are doubtful; see the notes after them.", "structure": {"cell": {"a": 11.206, "b": 6.748, "c": 5.075}, "sites": [["Ca", "4a", 0, 0, 0], ["Ca", "4c", 0.2193, 0.25, 0.4903], ["Si", "4c", 0.4036, 0.25, 0.9272], ["O", "4c", 0.0391, 0.25, 0.7028], ["O", "4c", 0.4073, 0.25, 0.2475], ["O", "8d", 0.1623, 0.5555, 0.297]], "relaxed_in": "r²SCAN", "starting_structure": "a measured one from the Crystallography Open Database"}, "values": {"net_doping_per_cm3": [1e+18, 1e+19, 1e+20, 1e+21], "seebeck_coefficient_microvolt_per_K": {"300 K": [717, 518, 320, 128], "600 K": [780, 582, 383, 187], "900 K": [818, 620, 421, 224]}, "seebeck_coefficient_with_scattering_by_density_of_states_microvolt_per_K": {"300 K": [692, 494, 296, 102], "600 K": [750, 552, 354, 156], "900 K": [787, 589, 390, 192]}, "seebeck_coefficient_by_axis_microvolt_per_K": {"a": {"300 K": [699, 501, 305, 133], "600 K": [810, 611, 414, 228], "900 K": [859, 661, 463, 268]}, "b": {"300 K": [719, 521, 323, 130], "600 K": [777, 579, 380, 183], "900 K": [805, 607, 408, 209]}, "c": {"300 K": [716, 517, 319, 119], "600 K": [778, 579, 381, 186], "900 K": [841, 643, 445, 254]}}, "conductivity_over_relaxation_time_1e18_per_ohm_m_s": {"300 K": [0.0063, 0.063, 0.62, 5.6], "600 K": [0.0047, 0.047, 0.47, 4.3], "900 K": [0.0035, 0.035, 0.35, 3.2]}, "conductivity_over_relaxation_time_by_axis_1e18_per_ohm_m_s": {"a": {"300 K": [0.0014, 0.014, 0.14, 1.1], "600 K": [0.0011, 0.011, 0.11, 1.0], "900 K": [0.00097, 0.0097, 0.097, 0.95]}, "b": {"300 K": [0.013, 0.13, 1.3, 12], "600 K": [0.01, 0.1, 0.99, 9.1], "900 K": [0.0073, 0.073, 0.72, 6.6]}, "c": {"300 K": [0.0041, 0.041, 0.41, 3.7], "600 K": [0.003, 0.03, 0.29, 2.6], "900 K": [0.0023, 0.023, 0.23, 2.1]}}, "fermi_level_below_the_valence_band_top_eV": {"300 K": [-0.16, -0.1, -0.04, 0.04], "600 K": [-0.37, -0.25, -0.13, 0.0], "900 K": [-0.6, -0.43, -0.25, -0.06]}, "conductivity_mass_in_electron_masses": {"300 K": [4.5, 4.5, 4.5, 5.0], "600 K": [6.0, 6.0, 6.1, 6.6], "900 K": [8.0, 8.0, 8.1, 8.7]}, "seebeck_mass_in_electron_masses": {"300 K": [5.6, 5.6, 5.6, 4.9], "600 K": [4.6, 4.6, 4.6, 4.3], "900 K": [4.1, 4.1, 4.1, 3.9]}, "highest_power_factor_over_relaxation_time_1e10_W_per_m_K2_s": {"300 K": 10, "600 K": 15, "900 K": 16}, "doping_at_that_power_factor_per_cm3": {"300 K": 5e+20, "600 K": 1e+21, "900 K": 1e+21}, "seebeck_coefficient_at_that_power_factor_microvolt_per_K": {"300 K": 177, "600 K": 187, "900 K": 224}, "gap_of_these_bands_eV": 4.8}, "ground_state": {"method": "r²SCAN", "program": "dft", "energy_above_hull_meV_per_atom": 0, "magnetic_order": "none"}, "notes_on_the_results": {"notes": ["The bands have a gap of 4.80 eV, against a gap of 4.80 eV without spin–orbit coupling.", "Within 0.3 eV of their top, the valence bands have maxima at the zone-boundary point k = (0, 0, 0.5) (one valley, shared by 2 bands), at the zone-boundary point k = (0.5, 0, 0.5) (one valley, 0.19 eV lower), at the zone-boundary point k = (0, 0, 0.5) (one valley, 0.20 eV lower) and at the zone-boundary point k = (0.5, 0.5, 0) (one valley, 0.28 eV lower). Here k is in the reciprocal axes of the conventional cell. Valleys with a barrier of under 15 meV between them count as one. Where two bands cross, the interpolation can make the crossing look like a valley.", "The sums count the calculated bands' states within 1.2 eV of the band edges, with BoltzTraP2's limit on the Fermi function's argument (fd._FD_XMAX) set to 60. For the second set, our script finds the mean squared velocity at each energy in bins of 0.005 meV, on up to eight randomly shifted k-meshes.", "BoltzTraP2 interpolated the bands from 188 k-points that symmetry leaves distinct, and misses further points near the edges by about 1 meV. The crystal's lattice planes lie up to 11.2 Å apart, so each k-point near a band edge was put on a line of 12 across the zone, at right angles to those planes. As a check, the sums were repeated with lines of half as many, and with a Fourier series that is smoother from one line to the next, each time with other random shifts. That changes the given tables of Seebeck coefficients and conductivities by 5% or less, with a coefficient's size taken as at least 86 μV/K and at most 500.", "The highest power factor is sought among the dopings of 10¹⁷ to 10²¹ per cm³ that give the coefficient the carriers' own sign, and leave the Fermi level within 0.5 eV of the gap. At 600 and 900 K it is still rising at one of those limits."]}, "run_times": {"this_property": ["r²SCAN+SOC single point with band energies, 4 runs (28 atoms, 24 k-points): from 22 s (bands at 8 k-points) to 3.3 min (bands at 122 k-points) on 16 vCPUs, summing to 5.3 min.", "BoltzTraP2, band interpolation and Boltzmann transport, 3 runs (28 atoms, 20 bands): from 22 s (110 irreducible k-points) to 29 s (188 irreducible k-points) on 4 vCPUs (AMD EPYC), summing to 79 s.", "BoltzTraP2, band interpolation and search for valleys (28 atoms, 20 bands, 72 irreducible k-points): 3 s on 4 vCPUs (AMD EPYC).", "Together these used 90 vCPU-minutes."]}}